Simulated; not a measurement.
{"material": "amorphous Ta₅₉Nb₂₃Al₁₈", "nominal_atomic_percent": {"Al": 18.0, "Nb": 23.0, "Ta": 59.0}, "how_its_cells_were_made": "The learned potential PET-MAD-S 1.6 cooled 6 melts of about 100 atoms (starting temperature 3000 to 3400 K) at 33 to 110 K/ps, with its pressure corrected to DFT's, to 45% of their starting temperature, and then to 300 K in a few ps. VASP, in r²SCAN at one k-point, without spin, then relaxed each glass's atoms and volume at 0 K. So fast a quench leaves more disorder than a real glass has, and the composition may really crystallise or unmix.", "cell": "Number 4 of 6. One cell's values scatter about the glass's.", "atoms_in_the_cell": {"Al": 18, "Nb": 23, "Ta": 59}, "structure": {"method": "A learned potential's quench, relaxed in r²SCAN by VASP.", "cubic_cell_side_angstrom": 12.166, "positions_angstrom": {"Al": [[9.8, 9.18, 3.94], [9.01, 11.72, 3.57], [7.3, 2.5, 7.34], [9.37, 5.01, 10.95], [2.54, 8.36, 8.26], [5.08, 1.06, 0.11], [0.19, 7.53, 8.5], [3.89, 6.34, 2.48], [0.03, 9.69, 4.71], [9.64, 4.26, 7.32], [3.07, 10.69, 9.05], [9.34, 6.2, 5.68], [7.06, 4.24, 9.58], [6.99, 11.56, 11.78], [6.21, 9.0, 11.86], [10.07, 4.33, 3.42], [4.95, 11.62, 4.51], [2.62, 3.59, 6.18]], "Nb": [[11.59, 6.72, 3.86], [10.64, 1.67, 3.31], [1.84, 8.49, 2.86], [3.08, 3.54, 3.28], [4.85, 3.36, 10.95], [1.69, 11.02, 1.01], [9.95, 11.01, 6.03], [10.61, 5.73, 1.17], [5.11, 0.54, 7.31], [5.02, 7.91, 7.27], [8.38, 9.81, 1.48], [4.88, 10.35, 1.94], [10.74, 8.3, 6.45], [9.86, 0.3, 10.64], [4.69, 3.19, 7.97], [7.07, 9.87, 3.9], [6.57, 0.29, 2.36], [4.47, 5.58, 5.77], [3.59, 1.03, 9.93], [7.04, 7.53, 5.23], [5.89, 10.37, 9.23], [3.94, 10.84, 11.55], [11.19, 0.31, 8.19]], "Ta": [[10.06, 2.96, 0.63], [3.57, 8.24, 0.6], [6.25, 10.29, 6.41], [0.34, 4.3, 11.69], [6.94, 7.29, 9.68], [4.4, 8.53, 4.36], [5.3, 3.28, 1.68], [0.3, 3.27, 4.76], [7.83, 4.86, 1.37], [1.36, 9.08, 10.79], [8.47, 9.69, 10.38], [1.98, 0.87, 7.89], [1.21, 1.2, 2.93], [11.91, 1.01, 0.58], [1.99, 6.4, 10.47], [11.52, 11.15, 2.55], [6.58, 1.29, 9.7], [8.82, 6.91, 3.04], [9.41, 2.55, 9.3], [6.34, 7.74, 2.12], [4.28, 8.2, 10.15], [5.65, 6.08, 12.05], [11.02, 10.33, 11.9], [2.26, 5.73, 7.69], [8.52, 7.41, 0.06], [8.11, 8.8, 7.65], [0.69, 10.27, 7.46], [0.25, 0.27, 5.53], [7.89, 2.43, 2.84], [4.64, 5.64, 9.17], [0.05, 2.06, 10.15], [1.19, 6.62, 1.14], [2.37, 2.02, 0.24], [2.33, 3.61, 9.63], [1.69, 7.9, 5.83], [5.36, 2.65, 4.9], [11.93, 5.65, 6.44], [7.49, 2.57, 11.92], [7.34, 0.6, 5.33], [11.23, 7.27, 11.01], [0.01, 2.87, 7.42], [6.09, 5.3, 3.56], [6.93, 5.55, 7.16], [2.34, 10.89, 3.81], [9.57, 6.71, 8.67], [9.19, 0.37, 1.07], [3.08, 4.8, 0.35], [10.75, 9.74, 9.04], [2.89, 1.13, 5.29], [8.27, 12.01, 8.09], [0.43, 3.85, 2.14], [1.96, 5.77, 4.29], [7.9, 3.96, 5.06], [0.88, 11.69, 10.39], [9.78, 1.8, 6.13], [3.84, 0.88, 2.52], [11.15, 8.42, 1.58], [11.75, 4.94, 9.19], [3.31, 10.46, 6.4]]}}, "density": {"method": "The volume that VASP's r²SCAN gave after the learned potential's quench.", "known_error": "Against 31 measured amorphous metals it was 3% high on average, and its root-mean-square error in a change was 9%.", "g_per_cm3": 12.3}, "resistivity": {"method": "Calculated by the Kubo–Greenwood formula, in r²SCAN without spin, by our plane-wave PAW DFT code, at 500 eV on a shifted 3×3×3 mesh. The formula's delta function is broadened to a half-width of 0.1 eV at 1/e of its height. The conductivity is averaged over the axes. The structure is VASP's relaxed one, with no thermal motion, so the temperature enters only by the Fermi function. Spin–orbit coupling, localisation beyond the cell, and a real sample's impurities, voids and surfaces are left out.", "known_error": "It narrowly missed our bar on 93 measured amorphous metals with under 40% of Mn, Fe and Co. It was about 10% low on average, and the root-mean-square error of the logarithm was 26% (32% among films), against 53% for one constant. By a split made afterwards, the 71 that are based on transition metals give 21% against 28%, with 83% of clearly different pairs in the right order, where our bar is 85%. All ten that measure over 300 µΩ cm came out at 0.4 to 0.7 of that. Only one of the 93 held nitrogen, and none was a boride or phosphide of an early transition metal.", "at_300_k_microohm_cm": 141.0, "at_other_broadenings_microohm_cm": {"0.05 eV": 142.0, "0.2 eV": 143.0, "0.4 eV": 141.0}, "notes_on_the_results": {"cautions": ["Among the checked alloys that were calculated at 100 to 200 µΩ cm, one constant did as well as this method (22%), so a small difference from another such alloy may not be real."]}}, "density_of_states": {"method": "Our sums over the same levels, in r²SCAN without spin, by our plane-wave PAW DFT code, each broadened by exp(−x²/s²) with s = 0.15 eV, and counting both spins.", "known_error": "It wasn't checked against measurements. A measured Sommerfeld coefficient is larger than the bare one, by the electrons' coupling to vibrations and spins.", "at_the_fermi_level_per_ev_and_atom": 0.75}, "run_times": ["r²SCAN ground state and Kubo–Greenwood sums in our DFT code (100 atoms): 301 s on 16 vCPUs (AMD EPYC)."]}